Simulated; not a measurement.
{"formula": "BaZn2Ga6", "space_group": "P4/mmm", "property": "plasma frequency and Fermi velocity", "method": {"name": "r²SCAN", "program": "The DFT code and BoltzTraP2 26.3.1", "known_error": "In our tests on 28 metals, its plasma frequencies missed the measured ones by 13% in the median and were mostly too high, most of all in the magnets Fe and FeSn, at 1.7 and 2.6 times the measured."}, "notes": ["BoltzTraP2 interpolated the bands from 4800 irreducible k-points. The sums over the Fermi surface are at 300 K, without spin–orbit coupling. The plasma frequency is Drude's, unscreened. All electrons are taken to have one mean free path λ, which isn't calculated. Correlations that make electrons heavier are left out."], "structure": {"cell": {"a": 4.82, "c": 7.819}, "sites": [["Ba", "1a", 0, 0, 0], ["Zn", "2h", 0.5, 0.5, 0.1589], ["Ga", "1b", 0, 0, 0.5], ["Ga", "1d", 0.5, 0.5, 0.5], ["Ga", "4i", 0, 0.5, 0.3216]], "relaxed_in": "r²SCAN", "starting_structure": "a calculated one from the Alexandria database"}, "values": {"plasma_frequency_eV": 7.11, "rms_fermi_velocity_1e5_m_per_s": 11.5, "resistivity_times_mean_free_path_1e-16_ohm_m2": 11.9, "lowest_plasma_frequency_eV": 3.29, "highest_plasma_frequency_eV": 8.39, "resistivity_times_mean_free_path_along_best_axis_1e-16_ohm_m2": 8.78, "resistivity_times_mean_free_path_along_worst_axis_1e-16_ohm_m2": 40.1}, "ground_state": {"method": "r²SCAN", "program": "dft", "energy_above_hull_meV_per_atom": 108, "magnetic_order": "none"}, "notes_on_the_results": {"notes": ["The plasma frequency is 8.39 eV in the ab plane and 3.29 along c, with a root mean square of 7.11. On their own k-mesh, these sums have 0.30 states per eV and atom at the Fermi level.", "The resistivity times λ is 8.78 × 10⁻¹⁶ Ω m² in the ab plane and 40.1 along c, with a harmonic mean of 11.9."]}, "run_times": {"this_property": ["r²SCAN single point with band energies (9 atoms, 256 k-points, bands at 50 k-points): 16 s on 4 vCPUs (AMD EPYC).", "r²SCAN single point with band energies, 11 runs (9 atoms, 256 k-points): from 9 s (bands at 126 k-points) to 1.9 min (bands at 1,785 k-points) on 16 vCPUs (AMD EPYC), summing to 5.1 min.", "BoltzTraP2, band interpolation and Boltzmann transport, 5 runs (9 atoms, 4 bands): from 8 s (126 irreducible k-points) to 26 s (1,785 irreducible k-points) on 4 vCPUs (AMD EPYC), summing to 70 s.", "BoltzTraP2, band interpolation and Boltzmann transport (9 atoms, 4 bands, 4,800 irreducible k-points): 94 s on 32 vCPUs (AMD EPYC).", "Together these used 2.3 vCPU-hours."]}}